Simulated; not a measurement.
{"formula": "LaMg2GaSi", "space_group": "I4mm", "property": "relaxed structure and formation energy", "method": {"name": "r²SCAN", "program": "dft", "known_error": "On alloys and other crystals with few anions or none in our tests, it missed measured formation enthalpies by 0.05 eV per atom and volumes by 1.5% on average. Its competing phases and elements may have used any of our builds. Put on one zero, their energies agreed within 0.13 meV per atom in nine of ten, but about one magnetic run in fifty ended in another state."}, "notes": ["A learned potential took the relaxation's first steps, and DFT finished it. No distortion of lower symmetry was looked for, except any that an order of spins or orbitals brings, so the crystal may be unstable against one.", "The hull is built from a list of measured and predicted phases of these elements, in the same method. Most of those were relaxed by a learned potential and then loosely by DFT, which in a few left the potential's cell as it was.", "The states at the Fermi level are averaged over about 0.1 eV.", "Our list of phases has no other structure of this formula, so none was compared."], "caution": "Some of these results are doubtful; see the notes after them.", "structure": {"cell": {"a": 4.388, "c": 11.523}, "sites": [["La", "2a", 0, 0, 0], ["Mg", "4b", 0, 0.5, 0.2461], ["Ga", "2a", 0, 0, 0.3889], ["Si", "2a", 0, 0, 0.601]], "relaxed_in": "r²SCAN", "before_relaxation": {"source": "a calculated one from the Open Quantum Materials Database", "space_group": "I4mm", "cell": {"a": 4.374, "c": 11.642}, "sites": [["La", "2a", 0, 0, 0], ["Mg", "4b", 0, 0.5, 0.2447], ["Ga", "2a", 0, 0, 0.3894], ["Si", "2a", 0, 0, 0.6006]]}}, "values": {"formation_energy_eV_per_atom": -0.51, "energy_above_hull_meV_per_atom": 15, "cohesive_energy_eV_per_atom": 3.48, "band_gap_eV": 0.0, "states_at_fermi_level_per_eV_per_atom": 0.4, "unenhanced_sommerfeld_coefficient_mJ_per_K2_per_mol_of_atoms": 0.94, "density_g_per_cm3": 4.27, "volume_Å3_per_atom": 22.18, "magnetic_order": "ferromagnetic", "kind_of_order_is_decided_in_this_method": true, "net_moment_μB_per_formula_unit": 0.29, "dimensions_of_bonding": 3, "is_polar": true, "nearest_neighbours_Å": {"Ga–Si": 2.44, "Mg–Ga": 2.74, "La–Si": 3.31}, "neighbours": {"La": "4 Si at 3.31 Å, 4 Ga at 3.36 Å and 8 Mg (4 at 3.59 and 4 at 3.66 Å)", "Mg": "2 Ga at 2.74 Å, 2 Si at 2.76 Å, 4 Mg at 3.10 Å and 4 La (2 at 3.59 and 2 at 3.66 Å) [distorted cuboctahedron]", "Ga": "1 Si at 2.44 Å, 4 Mg at 2.74 Å and 4 La at 3.36 Å", "Si": "1 Ga at 2.44 Å, 4 Mg at 2.76 Å and 4 La at 3.31 Å"}, "lowest_mixture_of_other_formulas": [{"formula": "LaMg2Ga2", "space_group": "I4/mmm", "share_of_atoms": 0.5, "formation_energy_eV_per_atom": -0.523, "structure_is_from": "OQMD"}, {"formula": "LaMg2Si2", "space_group": "P4/mmm", "share_of_atoms": 0.5, "formation_energy_eV_per_atom": -0.527, "structure_is_from": "the Materials Project"}], "energy_above_that_mixture_meV_per_atom": 15}, "notes_on_the_results": {"notes": ["The formation energy is relative to double hcp La, hcp Mg, α-Ga and diamond Si.", "The relaxed crystal is itself among the listed phases, one from OQMD.", "DFT often gives a metal weak moments that the real one lacks, so this one's may not be real."]}, "run_times": {"relaxation_and_ground_state": ["The learned potential PET-MAD, first guess at the structure, which DFT may not use (5 atoms): 10 s on 4 vCPUs (AMD EPYC).", "r²SCAN single point, 8 runs: from 5 s (5 atoms, 288 k-points, light settings) to 26 s (5 atoms, 864 k-points, spin-polarised) on 4 vCPUs (AMD EPYC), summing to 1.8 min.", "r²SCAN single point (10 atoms, 144 k-points, spin-polarised, light settings): 11 s on 16 vCPUs (AMD EPYC).", "r²SCAN relaxation (5 atoms, 400 k-points, 4 steps): 15 s on 4 vCPUs (AMD EPYC).", "r²SCAN single point with band energies (5 atoms, 864 k-points, bands at 184 k-points, spin-polarised): 16 s on 16 vCPUs (AMD EPYC).", "Together these used 16 vCPU-minutes."]}}